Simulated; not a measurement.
{"property": "hyperfine couplings of a paramagnetic defect, as ESR and ENDOR would see them", "host": "wurtzite GaN", "formula": "GaN", "defect": "an interstitial Fe", "symbol": "Fe_i", "charge": 1, "spin_S": "3/2", "method": "Every coupling is calculated by DFT, and not measured, in the plane-wave PAW program VASP 6.6.1 (a patched build), with the tensors as in Szász, Hornos, Marsman and Gali (Phys. Rev. B 88, 075202). Each is under its method's name: the screened hybrid HSE06; DD-PBE0, an unscreened hybrid with a share of 1/ε∞ = 0.184 of exact exchange (with ε∞ from r²SCAN in our DFT code); the meta-GGA r²SCAN; or the GGA PBEsol. With less exact exchange a trapped carrier tends to spread further. The cell has 156 sites, on r²SCAN's lattice from our DFT code, with one mean-value k-point, a cutoff of 405 eV and the PAW files Fe_pv, Ga_d_GW and N. The starting structure and the spin came from an earlier search over sites, shapes and spins, in r²SCAN and HSE06 in our DFT code. HSE06 relaxed it at that spin, aiming at forces under 0.05 eV/Å. Each method was then made self-consistent at that one structure and spin, from HSE06's orbitals. To show the one k-point's error, which is probably smaller in the hybrids, PBEsol was also run on a 2×2×2 Monkhorst–Pack mesh. The contact term includes VASP's perturbative term for the core's polarisation at Fe and N, which VASP finds with a GGA's potential in every method. It leaves out the frozen core's polarisation at Ga. No zero-field splitting is given, since this method can't give one for spins on heavier atoms or on separate anions. The calculation is scalar-relativistic, with no spin–orbit coupling, and so has no g shift and no orbital term. It has no vibrations either. Nuclear spins, moments and abundances are from EasySpin's table, after Stone (IAEA INDC(NDS)-0658 and 0650).", "lab_check": "For transition-metal guests' own nuclei, the method missed its check against 28 measured couplings: HSE06's median error in a coupling's size was 39%, with 8 within 30%. DD-PBE0's was 39%, r²SCAN's 51% and PBEsol's 48%. Even the 16 d³ and d⁵ ions of V to Fe, which have little orbital moment, were all too small in size in HSE06, by 30 to 57%. The 5 d⁷ and d⁸ ions of Co, Ni and Cu, whose orbital term is left out, were all too large, by 15 to 216%. For nuclei other than transition-metal guests' own, the method passed its check against 73 measured couplings of 45 centres: HSE06's median error in a coupling's size was 7%, with 65 within 30%. DD-PBE0's was 7%, r²SCAN's 10% and PBEsol's 19%. HSE06's median error in 16 measured quadrupole couplings' sizes was 8%, and 58 of 71 centres had the point group of their source's model. Signs weren't checked, and many of the measured values were read from abstracts or from others' tables. Another 8 measured centres have no finished calculation.", "known_error": "In tests in HSE06 on a few centres, the largest coupling of the atom with the most spin changed by up to 7% in a cell twice as large (5 centres, in SiC, AlN, Si₃N₄ and HfO₂), by up to 3% with a higher cutoff and finer grids (9 centres), and by under 1% when relaxed further (10). In the first two of those tests, weaker couplings changed by up to 11% and 6%. All of those were at the Γ point. For five more centres in smaller cells of InGaZnO₄, In₂O₃ and ZnO, three of them at a mean-value point, the higher cutoff and finer grids changed none by over 4%. In narrower gaps the spin reaches further, and the errors are larger: for Se⁺ in Si, in PBEsol, 512 sites on a mesh changed the nearest Si's coupling by about 20%, and a weaker one by over a factor of two. Each PAW file was tested on a few small radicals or free ions, against all-electron X2C in PySCF in the same functional, with the coupling's operator by our own code. Each isotope below has VASP's error in a for the worst test with s-like spin, and for the worst with pure p or d spin, whose a comes from polarisation alone, where there was such a test. Those errors are percentages of the all-electron HSE06 value, and a positive one lies on the side away from zero. With p or d spin, much of r²SCAN's and PBEsol's difference from HSE06 in a is this error in the core's treatment, so b and the atoms' spins compare the functionals more fairly. The field gradients weren't tested in that way. Quadrupole couplings of B, Zn, Ga, Ge and In may be somewhat off. Searching 47 defects again, with three times the random moves, found a state that was over 0.1 eV lower at 5 of their 154 stable charges (3%), all in oxides.", "definitions": "Couplings are for H = S·A·I, with the state's whole spin S, and include the sign of the isotope's magnetic moment. The isotropic part a is the contact term. The axial part b is half of the dipolar principal value of largest size, so an axial tensor has a + 2b along its axis and a − b across it. At g = 2, 28.0 MHz splits a line by 1 mT. Vzz is the electric field gradient's principal value of largest size, and η is |Vxx − Vyy|/|Vzz|. In the methods other than HSE06, b and Vzz are from the principal values whose axes lie nearest to HSE06's. An atom's spin is the net spin, in electrons, of all the space that is nearer to it than to any other atom, so a vacancy's is shared among its neighbours. The parts by angular momentum are those within its PAW sphere, which misses much of a diffuse orbital and can take in some of a neighbour's. Places are in Å from the defect's middle. They and the axes are in the Cartesian frame of the primitive cell below. A small v is a vacancy.", "notes": ["Spin lies in the d shell of Fe. Except in high-spin d⁵ and octahedral d³, the missing orbital term can change its couplings by up to a factor of three, or even their sign.", "A list of an atom's neighbours stops at twelve, so more can lie within its range of lengths."], "structure_in_HSE06": {"in_words": "One Fe lies between the sites, with 6 N at 2.11 to 2.48 Å and 6 Ga at 2.29 to 2.53 Å.", "atoms_as_element_x_y_z_spin": ["Fe 0.00 0.00 0.00 2.77", "N -1.62 -0.93 0.97 0.03", "N 0.00 1.87 0.97 0.03", "N 1.62 -0.93 0.97 0.03", "Ga 1.73 -1.00 -1.11 -0.01", "Ga -1.73 -1.00 -1.11 -0.01", "Ga 0.00 2.00 -1.11 -0.01", "N 0.00 -1.84 -1.64 0.03", "N -1.60 0.93 -1.64 0.03", "N 1.60 0.93 -1.64 0.03", "Ga 0.00 -1.92 1.65 0.00", "Ga -1.66 0.96 1.65 0.00", "Ga 1.67 0.96 1.65 0.00"]}, "spin_on_all_atoms_by_element": {"HSE06": {"Fe": 2.77, "Ga": 0.02, "N": 0.2}, "DD-PBE0": {"Fe": 2.75, "Ga": 0.03, "N": 0.23}, "r²SCAN": {"Fe": 2.72, "Ga": 0.03, "N": 0.25}, "PBEsol": {"Fe": 2.61, "Ga": 0.06, "N": 0.33}, "PBEsol on the mesh": {"Fe": 2.61, "Ga": 0.06, "N": 0.33}}, "isotopes": {"⁵⁷Fe": {"I": "1/2", "γ/2π_MHz/T": 1.379, "natural_abundance_percent": 2.119, "tests_on_radicals": {"with pure d spin": {"all_electron_a_in_HSE06_MHz": -40.0, "VASP's_error_percent": {"HSE06": -3, "r²SCAN": 23, "PBEsol": 2}}}}, "⁶⁹Ga": {"I": "3/2", "γ/2π_MHz/T": 10.248, "Q_barn": 0.171, "natural_abundance_percent": 60.108, "tests_on_radicals": {"with s-like spin": {"all_electron_a_in_HSE06_MHz": 1783, "VASP's_error_percent": {"HSE06": -1, "r²SCAN": -3, "PBEsol": 0}}, "with pure p spin": {"all_electron_a_in_HSE06_MHz": -310, "VASP's_error_percent": {"HSE06": 22, "r²SCAN": 31, "PBEsol": 5}}, "VASP's_error_in_b_in_HSE06_percent": -2}}, "¹⁴N": {"I": "1", "γ/2π_MHz/T": 3.078, "Q_barn": 0.02044, "natural_abundance_percent": 99.632, "tests_on_radicals": {"with s-like spin": {"all_electron_a_in_HSE06_MHz": 127, "VASP's_error_percent": {"HSE06": 2, "r²SCAN": 13, "PBEsol": 5}}, "with pure p spin": {"all_electron_a_in_HSE06_MHz": 26.2, "VASP's_error_percent": {"HSE06": 6, "r²SCAN": 67, "PBEsol": 22}}, "VASP's_error_in_b_in_HSE06_percent": 3}}}, "about_the_shells": "No symmetry was imposed on the runs. The approximate point group has those of the crystal's operations that keep the nearby atoms within 0.07 Å (0.2 Å in a flexible network, if its bonds match), and the main spins and their couplings within 15%, in HSE06 or on a mesh if one was run. Spins and tensors are averaged over it, since the supercell and its k-point often have less symmetry than the defect. Where they split like nuclei by more than that, the group found is too low. A shell is the nuclei of one element that lie about as far from the defect's middle and whose principal values match within about 5% of the largest, by symmetry or by chance. Its values are their mean, and its place, neighbours and axis are those of one of them. Only the defect's own atoms, those with the most spin and the most strongly coupled are given, and none that lies nearly as close to the defect's image in the next cell. The values are for one frozen structure, whose spin can be gathered on fewer atoms than ESR finds. A real centre that hops or tunnels between like distortions shows their average, and one on another of the host's sites may differ.", "approximate_point_group": "C3v", "shells": [{"nucleus": "⁵⁷Fe", "count": 1, "role": "the defect's own and the one with the most spin in HSE06", "place_Å": "0.00 0.00 0.00", "neighbours": "3 N at 2.11 Å and 6 Ga at 2.29 to 2.53 Å", "spin_on_each_atom": {"HSE06": 2.775, "DD-PBE0": 2.745, "r²SCAN": 2.724, "PBEsol": 2.613, "PBEsol on the mesh": 2.613}, "spin_in_its_sphere_in_HSE06": {"s": 0.014, "p": 0.025, "d": 2.692}, "isotropic_a_MHz": {"HSE06": -16.2, "DD-PBE0": -15.7, "r²SCAN": -12.6, "PBEsol": -13.5, "PBEsol on the mesh": -13.5}, "core's_part_of_a_in_HSE06_MHz": -29.2, "axial_b_MHz": {"HSE06": 1.64, "DD-PBE0": 1.67, "r²SCAN": 1.35, "PBEsol": 1.85, "PBEsol on the mesh": 1.85}, "principal_values_in_HSE06_MHz": [-17.8, -17.8, -12.9], "axis_of_b_in_HSE06": "0.00 0.00 1.00"}, {"nucleus": "⁶⁹Ga", "count": 3, "place_Å": "-1.73 -1.00 -1.11", "from_the_nearest_atom_with_the_most_spin_Å": 2.29, "neighbours": "4 N at 1.86 to 2.09 Å and 1 Fe at 2.29 Å", "spin_on_each_atom": {"HSE06": -0.008, "DD-PBE0": -0.007, "r²SCAN": -0.009, "PBEsol": -0.005, "PBEsol on the mesh": -0.005}, "spin_in_its_sphere_in_HSE06": {"s": -0.006, "p": -0.007, "d": -0.001}, "isotropic_a_MHz": {"HSE06": -35.2, "DD-PBE0": -35.8, "r²SCAN": -40.1, "PBEsol": -40.5, "PBEsol on the mesh": -40.5}, "axial_b_MHz": {"HSE06": 0.53, "DD-PBE0": 0.56, "r²SCAN": 0.62, "PBEsol": 0.74, "PBEsol on the mesh": 0.73}, "principal_values_in_HSE06_MHz": [-35.9, -35.6, -34.2], "axis_of_b_in_HSE06": "0.01 0.00 1.00", "quadrupole_coupling_eQVzz/h_MHz": {"HSE06": -48.8, "DD-PBE0": -48.9, "r²SCAN": -49.6, "PBEsol": -49.4, "PBEsol on the mesh": -49.5}, "η_in_HSE06": 0.37}, {"nucleus": "⁶⁹Ga", "count": 3, "place_Å": "-3.21 -1.85 1.60", "from_the_nearest_atom_with_the_most_spin_Å": 4.04, "neighbours": "4 N at 1.94 to 1.95 Å", "spin_on_each_atom": {"HSE06": 0.009, "DD-PBE0": 0.01, "r²SCAN": 0.011, "PBEsol": 0.013, "PBEsol on the mesh": 0.013}, "spin_in_its_sphere_in_HSE06": {"s": 0.005, "p": 0.005}, "isotropic_a_MHz": {"HSE06": 30.3, "DD-PBE0": 32.3, "r²SCAN": 38.0, "PBEsol": 40.5, "PBEsol on the mesh": 40.3}, "axial_b_MHz": {"HSE06": 1.48, "DD-PBE0": 1.57, "r²SCAN": 1.71, "PBEsol": 1.94, "PBEsol on the mesh": 1.94}, "principal_values_in_HSE06_MHz": [33.2, 28.8, 28.7], "axis_of_b_in_HSE06": "0.83 0.48 -0.30", "quadrupole_coupling_eQVzz/h_MHz": {"HSE06": 5.81, "DD-PBE0": 5.98, "r²SCAN": 6.05, "PBEsol": 6.8, "PBEsol on the mesh": 6.79}, "η_in_HSE06": 0.33}, {"nucleus": "⁶⁹Ga", "count": 3, "place_Å": "0.00 -1.84 -3.61", "from_the_nearest_atom_with_the_most_spin_Å": 4.06, "neighbours": "4 N at 1.94 to 1.97 Å", "spin_on_each_atom": {"HSE06": 0.005, "DD-PBE0": 0.005, "r²SCAN": 0.006, "PBEsol": 0.007, "PBEsol on the mesh": 0.007}, "spin_in_its_sphere_in_HSE06": {"s": 0.002, "p": 0.003}, "isotropic_a_MHz": {"HSE06": 9.55, "DD-PBE0": 10.3, "r²SCAN": 11.9, "PBEsol": 13.9, "PBEsol on the mesh": 13.6}, "axial_b_MHz": {"HSE06": 0.87, "DD-PBE0": 0.92, "r²SCAN": 0.95, "PBEsol": 1.12, "PBEsol on the mesh": 1.12}, "principal_values_in_HSE06_MHz": [11.3, 8.86, 8.5], "axis_of_b_in_HSE06": "0.00 -0.05 1.00", "quadrupole_coupling_eQVzz/h_MHz": {"HSE06": 7.66, "DD-PBE0": 7.6, "r²SCAN": 7.47, "PBEsol": 7.4, "PBEsol on the mesh": 7.44}, "η_in_HSE06": 0.26}, {"nucleus": "¹⁴N", "count": 3, "place_Å": "0.00 -1.84 -1.64", "from_the_nearest_atom_with_the_most_spin_Å": 2.47, "neighbours": "4 Ga at 1.95 to 2.00 Å", "spin_on_each_atom": {"HSE06": 0.028, "DD-PBE0": 0.03, "r²SCAN": 0.032, "PBEsol": 0.04, "PBEsol on the mesh": 0.04}, "spin_in_its_sphere_in_HSE06": {"s": 0.005, "p": 0.016}, "isotropic_a_MHz": {"HSE06": 5.35, "DD-PBE0": 5.55, "r²SCAN": 5.93, "PBEsol": 6.31, "PBEsol on the mesh": 6.34}, "core's_part_of_a_in_HSE06_MHz": -0.32, "axial_b_MHz": {"HSE06": 0.77, "DD-PBE0": 0.79, "r²SCAN": 0.82, "PBEsol": 0.9, "PBEsol on the mesh": 0.9}, "principal_values_in_HSE06_MHz": [6.89, 4.71, 4.45], "axis_of_b_in_HSE06": "0.00 0.73 0.68", "quadrupole_coupling_eQVzz/h_MHz": {"HSE06": -0.34, "DD-PBE0": -0.34, "r²SCAN": -0.34, "PBEsol": -0.36, "PBEsol on the mesh": -0.36}, "η_in_HSE06": 0.14}, {"nucleus": "¹⁴N", "count": 3, "place_Å": "-1.62 -0.93 0.97", "from_the_nearest_atom_with_the_most_spin_Å": 2.11, "neighbours": "4 Ga at 1.94 to 2.09 Å and 1 Fe at 2.11 Å", "spin_on_each_atom": {"HSE06": 0.03, "DD-PBE0": 0.034, "r²SCAN": 0.04, "PBEsol": 0.052, "PBEsol on the mesh": 0.052}, "spin_in_its_sphere_in_HSE06": {"s": 0.004, "p": 0.013}, "isotropic_a_MHz": {"HSE06": 3.93, "DD-PBE0": 4.03, "r²SCAN": 4.93, "PBEsol": 4.35, "PBEsol on the mesh": 4.32}, "core's_part_of_a_in_HSE06_MHz": -0.3, "axial_b_MHz": {"HSE06": 0.42, "DD-PBE0": 0.43, "r²SCAN": 0.46, "PBEsol": 0.49, "PBEsol on the mesh": 0.49}, "principal_values_in_HSE06_MHz": [4.77, 3.78, 3.24], "axis_of_b_in_HSE06": "0.78 0.45 -0.43", "quadrupole_coupling_eQVzz/h_MHz": {"HSE06": 0.43, "DD-PBE0": 0.47, "r²SCAN": 0.47, "PBEsol": 0.57, "PBEsol on the mesh": 0.57}, "η_in_HSE06": 0.53}, {"nucleus": "⁶⁹Ga", "count": 3, "place_Å": "0.00 -1.92 1.65", "from_the_nearest_atom_with_the_most_spin_Å": 2.53, "neighbours": "4 N at 1.92 to 2.01 Å and 1 Fe at 2.53 Å", "spin_on_each_atom": {"HSE06": -0.001, "DD-PBE0": 0.0, "r²SCAN": -0.001, "PBEsol": 0.001, "PBEsol on the mesh": 0.001}, "spin_in_its_sphere_in_HSE06": {"s": -0.001, "p": -0.001}, "isotropic_a_MHz": {"HSE06": -2.94, "DD-PBE0": -3.11, "r²SCAN": -3.66, "PBEsol": -3.2, "PBEsol on the mesh": -3.31}, "axial_b_MHz": {"HSE06": -0.62, "DD-PBE0": -0.64, "r²SCAN": -0.58, "PBEsol": -0.67, "PBEsol on the mesh": -0.67}, "principal_values_in_HSE06_MHz": [-4.18, -2.65, -1.99], "axis_of_b_in_HSE06": "0.00 0.59 0.81", "quadrupole_coupling_eQVzz/h_MHz": {"HSE06": -18.4, "DD-PBE0": -18.2, "r²SCAN": -17.7, "PBEsol": -17.7, "PBEsol on the mesh": -17.6}, "η_in_HSE06": 0.99}, {"nucleus": "⁶⁹Ga", "count": 3, "place_Å": "-3.20 1.85 -1.00", "from_the_nearest_atom_with_the_most_spin_Å": 3.83, "neighbours": "4 N at 1.94 to 1.95 Å", "spin_on_each_atom": {"HSE06": 0.001, "DD-PBE0": 0.002, "r²SCAN": 0.001, "PBEsol": 0.002, "PBEsol on the mesh": 0.002}, "spin_in_its_sphere_in_HSE06": {"p": 0.001}, "isotropic_a_MHz": {"HSE06": -0.43, "DD-PBE0": -0.4, "r²SCAN": -0.92, "PBEsol": -0.89, "PBEsol on the mesh": -0.87}, "axial_b_MHz": {"HSE06": 0.33, "DD-PBE0": 0.35, "r²SCAN": 0.35, "PBEsol": 0.43, "PBEsol on the mesh": 0.43}, "principal_values_in_HSE06_MHz": [-1.08, -0.44, 0.23], "quadrupole_coupling_eQVzz/h_MHz": {"HSE06": -3.84, "DD-PBE0": -3.81, "r²SCAN": -3.76, "PBEsol": -3.7, "PBEsol on the mesh": -3.71}, "η_in_HSE06": 0.51}], "agreement_between_methods": {"about": "Each is against HSE06. The overlap is 1 − Σ|s − s′|/Σ(|s| + |s′|) over all atoms, and is 1 where their spins are the same. The counts and the mean are over the shells above that have a principal value of 5 MHz or more in HSE06, and the mean is of the changes' sizes, in the principal value whose axis lies nearest to that of HSE06's largest.", "DD-PBE0": {"overlap_of_the_atoms'_spins": 0.99, "shells_with_the_same_sign_of_a": "5 of 5", "same_strongest_shell": true, "mean_change_in_the_largest_principal_value_percent": 4}, "r²SCAN": {"overlap_of_the_atoms'_spins": 0.98, "shells_with_the_same_sign_of_a": "5 of 5", "same_strongest_shell": false, "mean_change_in_the_largest_principal_value_percent": 18}, "PBEsol": {"overlap_of_the_atoms'_spins": 0.95, "shells_with_the_same_sign_of_a": "5 of 5", "same_strongest_shell": false, "mean_change_in_the_largest_principal_value_percent": 25}}, "host_crystal": {"space_group": "P6_3mc", "primitive_cell_Å": ["3.1839 0.0000 0.0000", "-1.5920 2.7574 0.0000", "0.0000 0.0000 5.1846"], "supercell_matrix": [[3, -1, 1], [-2, -3, 2], [1, -2, -2]], "nearest_image_Å": 12.6}, "run_times": ["a rough start in PBEsol or PBEsol+U, an HSE06 relaxation, and the couplings in HSE06 and then in the three other methods, and in PBEsol on a mesh, in VASP (157 atoms): 13,578 s on 32 vCPUs (AMD EPYC)."]}